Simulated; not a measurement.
{"formula": "ScNiIn2", "space_group": "I4/mmm", "property": "electric field gradients and quadrupole couplings", "method": {"name": "r²SCAN", "program": "our DFT code", "known_error": "In our tests on 74 crystals, 83 quadrupole couplings of various elements lay typically 10% from the measured ones, and within 25% four times in five, though small ones can be far off."}, "notes": ["The gradients are for atoms at rest. Vzz is the tensor's principal value of largest size. A coupling is the size of eQVzz/h, for the isotope's tabulated quadrupole moment Q (Stone, IAEA, INDC(NDS)-0833, 2021). A site's number counts its element's sites in the structure's order.", "Spin–orbit coupling is left out, which can move the gradients at and beside In. In our tests it moved some heavy elements' by next to nothing, and Bi's in Bi₂Se₃ by over half.", "The gradient at Ni is less sure than the known error says. In our repeats of gradients over 0.3 × 10²¹ V/m² that passed our other checks, our DFT code's and VASP's sizes differed by over a quarter at 17 of 48 sites of Ni and 12 of 44 of Ir, against 4% of all others."], "caution": "Some of these results are doubtful; see the notes after them.", "values": {"sites": {"Sc": {"Vzz_1e21_V_per_m2": 0.56, "asymmetry": 0.0, "isotope": "45Sc", "quadrupole_coupling_size_MHz": 2.97, "highest_NQR_line_MHz": 0.637}, "Ni": {"Vzz_1e21_V_per_m2": 0.22, "asymmetry": 0.0, "isotope": "61Ni", "quadrupole_coupling_size_MHz": 0.866, "highest_NQR_line_MHz": 0.433}, "In1": {"Vzz_1e21_V_per_m2": 7.58, "asymmetry": 0.92, "Vzz_axis": "at right angles to c", "isotope": "115In", "quadrupole_coupling_size_MHz": 142, "highest_NQR_line_MHz": 21.9}, "In2": {"Vzz_1e21_V_per_m2": 8.64, "asymmetry": 0.0, "Vzz_axis": "along c", "isotope": "115In", "quadrupole_coupling_size_MHz": 161, "highest_NQR_line_MHz": 26.9}}}, "structure": {"cell": {"a": 4.401, "c": 15.624}, "sites": [["Sc", "4e", 0, 0, 0.1435], ["Ni", "4d", 0, 0.5, 0.25], ["In", "4c", 0, 0.5, 0], ["In", "4e", 0, 0, 0.3439]], "relaxed_in": "r²SCAN", "starting_structure": "a calculated one from the Alexandria database"}, "ground_state": {"method": "r²SCAN", "program": "our DFT code", "energy_above_hull_meV_per_atom": 46, "magnetic_order": "none"}, "notes_on_the_results": {"notes": ["By Löwdin's projections, In1's p orbital along the axis of Vzz holds 0.61 electrons, and the two across it 0.76 each on average; In2's p orbital along the axis of Vzz holds 0.73 electrons, and the two across it 0.88 each on average. These counts move charge from anions to cations, so they compare only between sites with like neighbours, and to about 0.03 electron. In our tests an imbalance of under 0.2 electron followed the gradient poorly.", "At Sc and Ni, a coarser mesh of k-points may change the gradient by up to a quarter, or by 0.04 × 10²¹ V/m² where it is small.", "Where the asymmetry is near 1, Vzz's sign and axis say little.", "The remaining notes are on the crystal's structure and ground state.", "Another structure of this formula, one built by analogy with a form of YNiIn₂, in space group Cmcm, lies 32 meV per atom below the crystal."]}, "run_times": {"this_property": ["Our DFT code, r²SCAN single point with electric field gradients (8 atoms, 2,700 k-points): 14 s on 16 vCPUs (AMD EPYC).", "Our DFT code, r²SCAN single point with electric field gradients (8 atoms, 1,200 k-points): 20 s on 4 vCPUs (AMD EPYC).", "Our DFT code, r²SCAN single point (8 atoms, 576 k-points): 13 s on 4 vCPUs (AMD EPYC).", "Together these used 5.9 vCPU-minutes."]}}